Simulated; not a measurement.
{"formula": "CaScIO6", "space_group": "P-31c", "property": "electric field gradients and quadrupole couplings", "method": {"name": "r²SCAN", "program": "dft", "known_error": "In our tests on 74 crystals, 83 quadrupole couplings of various elements lay typically 10% from the measured ones, and within 25% four times in five, though small ones can be far off."}, "notes": ["The gradients are for atoms at rest. Vzz is the tensor's principal value of largest size. A coupling is the size of eQVzz/h, for the isotope's tabulated quadrupole moment Q (Stone, IAEA, INDC(NDS)-0833, 2021).", "Spin–orbit coupling is left out, which can move the gradients at and beside I. In our tests it moved some heavy elements' by next to nothing, and Bi's in Bi₂Se₃ by over half.", "The remaining notes are on the crystal's structure and ground state.", "The gap in r²SCAN is typically 20 to 30% too narrow, by our tests."], "values": {"sites": {"Ca": {"Vzz_1e21_V_per_m2": -0.32, "asymmetry": 0.0, "isotope": "43Ca", "quadrupole_coupling_size_MHz": 0.311, "highest_NQR_line_MHz": 0.067}, "Sc": {"Vzz_1e21_V_per_m2": 3.46, "asymmetry": 0.0, "isotope": "45Sc", "quadrupole_coupling_size_MHz": 18.4, "highest_NQR_line_MHz": 3.95}, "I": {"Vzz_1e21_V_per_m2": 0.91, "asymmetry": 0.0, "Vzz_axis": "along c", "isotope": "127I", "quadrupole_coupling_size_MHz": 15.1, "highest_NQR_line_MHz": 4.54}, "O": {"Vzz_1e21_V_per_m2": 13.6, "asymmetry": 0.16, "isotope": "17O", "quadrupole_coupling_size_MHz": 8.44, "highest_NQR_line_MHz": 2.52}}}, "structure": {"cell": {"a": 5.311, "c": 9.794}, "sites": [["Ca", "2b", 0, 0, 0], ["Sc", "2c", "1/3", "2/3", 0.25], ["I", "2d", "2/3", "1/3", 0.25], ["O", "12i", 0.0321, 0.3836, 0.6418]], "relaxed_in": "r²SCAN", "starting_structure": "a calculated one from the Alexandria database"}, "ground_state": {"method": "r²SCAN", "program": "dft", "energy_above_hull_meV_per_atom": 0, "magnetic_order": "none"}, "notes_on_the_results": {"notes": ["By Löwdin's projections, I's p orbital along the axis of Vzz holds 0.82 electrons, and the two across it 0.82 each on average. These counts move charge from anions to cations, so they compare only between sites with like neighbours, and to about 0.03 electron. In our tests an imbalance of under 0.2 electron followed the gradient poorly."]}, "run_times": {"this_property": ["r²SCAN single point with electric field gradients (18 atoms, 196 k-points): 17 s on 4 vCPUs (Intel Xeon).", "r²SCAN single point (18 atoms, 196 k-points): 27 s on 4 vCPUs (Intel Xeon).", "Together these used 2.9 vCPU-minutes."]}}